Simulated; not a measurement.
{"formula": "AgNiSbS3", "space_group": "P2_12_12_1", "property": "point defect", "of": {"defect": "Yb on Ag's site"}, "method": {"name": "r²SCAN supercell at one k-point, searched from several starting structures in PBEsol, corrected for its size, and set against HSE06's band edges", "program": "VASP 6.6.1, with our DFT code for the band edges and the permittivity, and pydefect 0.10.1 for the correction", "known_error": "Levels of a 4f shell weren't checked against measurement, but in r²SCAN Eu's lay 1.1 and 2.9 eV nearer the valence band, in two crystals, than an empirical model of spectra puts them; formation energies were 0.5 eV off for Schottky and Frenkel pairs, nearly all in halides, and a like calculation of neutral oxygen vacancies was 0.8 eV off."}, "notes": ["Charges from +2 to −1 were calculated, in a supercell of 96 atoms whose images lie 12.8 Å apart. There, at one mean-value k-point, away from Γ, VASP relaxed twelve defect structures with PBEsol, and then, with r²SCAN, the best at each charge that the defect held. A relaxation stops, often at its first step in the second functional, once it is predicted to gain under 4 meV more in the first or 8 meV in the second, and that gain is counted. One that runs out of steps may have up to 50 meV left. The size correction (after Kumagai and Oba) uses a static permittivity of 15 to 21 by axis.", "The band edges are HSE06's, by our DFT code, 1.7 eV apart. Aligned by the mean electrostatic potential, HSE06's valence-band top lies 0.62 eV below r²SCAN's, and its conduction-band bottom 0.44 eV above r²SCAN's, whose gap is 0.67 eV with the supercell's settings. These values leave out spin–orbit coupling, which narrows the ground state's gap by 0.02 eV. Unless it is said below, a deep level stays put while those edges move, so its depth changes by that edge's shift.", "The remaining notes are on the crystal's structure and ground state.", "r²SCAN puts Cu's and Ag's filled d levels too high, so such a compound's gap is typically 0.6 to 1.1 eV too narrow, and can close."], "caution": "Some of these results are doubtful; see the notes after them.", "structure": {"cell": {"a": 5.075, "b": 7.727, "c": 13.024}, "sites": [["Ag", "4a", 0.0277, 0.1283, 0.4399], ["Ni", "4a", 0.018, 0.6125, 0.7445], ["Sb", "4a", -0.0054, 0.1524, 0.1333], ["S", "4a", 0.1638, 0.1246, 0.911], ["S", "4a", 0.1952, 0.3563, 0.7097], ["S", "4a", 0.2126, 0.6047, 0.8942]], "relaxed_in": "r²SCAN", "starting_structure": "a calculated one from the Open Quantum Materials Database"}, "values": {"stable_charges": null, "transition_levels": null, "formation_energy_with_fermi_level_at_valence_band_top_eV": null, "formation_energy_with_fermi_level_in_mid_gap_eV": null}, "ground_state": {"method": "r²SCAN", "program": "our DFT code", "energy_above_hull_meV_per_atom": 33, "magnetic_order": "none"}, "notes_on_the_results": {"notes": ["The defect's levels aren't settled, since at a charge of +1 and 0 a run didn't finish or didn't settle.", "These further numbers aren't settled. A state at a charge of −1 isn't counted, since some of the charge is in a band. r²SCAN has only that state, and so no level. The formation energy in mid-gap is then 2.86 eV, under the conditions of growth that favour the defect most."]}, "run_times": {"this_property": ["Our DFT code, r²SCAN single point (24 atoms, 24 k-points): 36 s on 4 vCPUs (Intel Xeon).", "Our DFT code, HSE06 single point with band energies (24 atoms, 30 k-points, bands at 7 k-points): 3.8 min on 32 vCPUs (AMD EPYC).", "Our DFT code, r²SCAN single point with band energies (24 atoms, 48 k-points, bands at 4 k-points): 69 s on 4 vCPUs (Intel Xeon).", "Our DFT code, r²SCAN DFPT Γ-point phonons, permittivity and Born charges with their ground state (24 atoms, 80 k-points, further k-points of its own for the field's response): 9.6 min on 16 vCPUs (Intel Xeon).", "pydefect, finite-size charge corrections, 10 runs: 2 to 3 s each on 4 vCPUs, summing to 21 s.", "Its runs, timed or not, include those on the perfect crystal, and any on an element, but not those behind its hull of competing phases."]}}